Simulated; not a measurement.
{"formula": "HgGe(PO4)2", "space_group": "C2/m", "property": "electric field gradients and quadrupole couplings", "method": {"name": "r²SCAN", "program": "dft", "known_error": "These runs use's own PAW data, which differ from the ground state's."}, "notes": ["The gradients are for atoms at rest. Vzz is the tensor's principal value of largest size. A coupling is the size of eQVzz/h, for the isotope's tabulated quadrupole moment Q (Stone, IAEA, INDC(NDS)-0833, 2021). A site's number counts its element's sites in the structure's order.", "Spin–orbit coupling is left out, which can move the gradients at and beside Hg. In our tests it moved some heavy elements' by next to nothing, and Bi's in Bi₂Se₃ by over half.", "We haven't compared a gradient at Hg with measurement, so the known error doesn't cover it.", "The remaining notes are on the crystal's structure and ground state.", "The gap in r²SCAN is typically 20 to 30% too narrow, by our tests."], "caution": "Some of these results are doubtful; see the notes after them.", "structure": {"cell": {"a": 7.988, "b": 5.127, "c": 7.398, "beta": 96.79}, "sites": [["Hg", "2a", 0, 0, 0], ["Ge", "2c", 0, 0, 0.5], ["P", "4i", 0.3342, 0, 0.2992], ["O", "4i", 0.2192, 0, 0.4483], ["O", "4i", 0.2475, 0, 0.1034], ["O", "8j", 0.0517, 0.2552, 0.682]], "relaxed_in": "r²SCAN", "starting_structure": "a calculated one, made by putting other elements into a structure from the Materials Project or the Crystallography Open Database and relaxing it with the learned potential PET-OMat"}, "values": {"sites": {"Hg": {"Vzz_1e21_V_per_m2": -52.4, "asymmetry": 0.31, "Vzz_axis": "towards a neighbouring O", "isotope": "201Hg", "quadrupole_coupling_size_MHz": 491, "highest_NQR_line_MHz": 249}, "Ge": {"Vzz_1e21_V_per_m2": 2.29, "asymmetry": 0.95, "isotope": "73Ge", "quadrupole_coupling_size_MHz": 10.8, "highest_NQR_line_MHz": 1.67}, "P": {"Vzz_1e21_V_per_m2": -0.82, "asymmetry": 0.72}, "O1": {"Vzz_1e21_V_per_m2": 13.0, "asymmetry": 0.36, "isotope": "17O", "quadrupole_coupling_size_MHz": 8.03, "highest_NQR_line_MHz": 2.35}, "O2": {"Vzz_1e21_V_per_m2": 12.2, "asymmetry": 0.64, "isotope": "17O", "quadrupole_coupling_size_MHz": 7.55, "highest_NQR_line_MHz": 2.12}, "O3": {"Vzz_1e21_V_per_m2": 11.5, "asymmetry": 0.55, "isotope": "17O", "quadrupole_coupling_size_MHz": 7.14, "highest_NQR_line_MHz": 2.03}}}, "ground_state": {"method": "r²SCAN", "program": "dft", "energy_above_hull_meV_per_atom": 0, "magnetic_order": "none"}, "notes_on_the_results": {"notes": ["Where the asymmetry is near 1, Vzz's sign and axis say little."]}, "run_times": {"this_property": ["r²SCAN single point with electric field gradients (12 atoms, 256 k-points): 19 s on 4 vCPUs (Intel Xeon)."]}}